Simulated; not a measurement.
{"formula": "AlTa3N4", "space_group": "Pm-3m", "property": "barrier to an atom's migration", "of": {"atom": "N", "mechanism": "interstitial", "path": "the easiest"}, "method": {"name": "a search for hops in the learned potential PET-MAD, which gave no path to be calculated in r²SCAN", "program": "UPET 0.3.1 and ASE 3.30", "known_error": "For self-interstitials in our tests, plain r²SCAN was within 0.06 eV of the measured barrier in four pure metals, and 0.8 eV above it in platinum."}, "notes": ["Within one search, any second potential only recalculates the energies, with no atom moved, and its figures aren't given here.", "The values leave out spin–orbit coupling."], "values": {"barrier_eV": null}, "structure": {"cell": {"a": 4.356}, "sites": [["Al", "1a", 0, 0, 0], ["Ta", "3c", 0, 0.5, 0.5], ["N", "1b", 0.5, 0.5, 0.5], ["N", "3d", 0.5, 0, 0]], "relaxed_in": "r²SCAN", "starting_structure": "an ordered model of a disordered alloy, made by putting other elements into a structure from the Materials Project or the Crystallography Open Database and relaxing it with the learned potential PET-OMat"}, "ground_state": {"method": "r²SCAN", "program": "dft", "energy_above_hull_meV_per_atom": 570, "magnetic_order": "none"}, "notes_on_the_results": {"notes": ["No barrier is given, since the perfect crystal is unstable in the learned potential PET-MAD: relaxed from small random shifts, its atoms end up to 0.2 Å from their sites, and its energy falls by 35 meV per atom, which is too far for the search to follow hops between those sites. That rests on structures that the potential relaxed and DFT didn't."]}, "run_times": {"this_property": ["The learned potential PET-MAD, relaxations and nudged elastic bands for an interstitial's hops, unfinished (65 atoms): 37 s on 16 vCPUs (AMD EPYC)."]}}